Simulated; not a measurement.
{"series": "SiHCH3*, on the clean faces of conductors", "what_changes": "the face", "about": "These values are gathered from the members' own records, and the series may have further members that aren't given here. A pair of members is compared in the methods that have both. The methods disagree on it if two put it in opposite orders, each by more than any stated margin, and it's otherwise too close to tell if one is within that margin. Signs are counted likewise. A percentage is null where the mean size is within the margin. Agreement between methods doesn't show that they're right.", "quantities": [{"quantity": "the energy of CH4(g) + SiH4(g) → SiHCH3* + 2 H2(g), in eV", "methods_and_checks": ["Plane-wave PAW DFT. rev-vdW-DF2 made the structures and vibrations, from starts that learned potentials proposed, and r²SCAN+rVV10, optB88-vdW and RPBE are single points on those structures. optB88-vdW is close kin to rev-vdW-DF2, so their agreement shows little, and RPBE has no dispersion, so it binds large fragments too weakly. A star marks what is adsorbed. Each fragment is alone in its cell on a clean face, where a film that grows is crowded and rough. Energies are electronic, with no zero-point energy unless they say so. Against 9 binding energies of H, O and small molecules on Ru, Rh and Ir, derived from measurements, the mean absolute error was 0.33 eV (29% of the mean size) in rev-vdW-DF2, 0.49 (43%) in r²SCAN+rVV10, 0.33 (29%) in optB88-vdW and 0.29 (25%) in RPBE. In rev-vdW-DF2, all of them were too strong. RPBE's error is mostly that of NH₃ and two alkanes, which it binds too weakly or not at all. In rev-vdW-DF2, 7 differences between them of over 0.2 eV (0.61 on average) were 25% off, and 100% had the right sign. So rev-vdW-DF2 missed our pass mark (0.2 eV and 25%, with differences under 50% off and 85% right in sign). Trends between faces are barely tested. No measured case had a halogen, a precursor or a large ligand, or was on Mo or a compound."], "members": [{"member": "C49-TiSi₂(021)", "rev-vdW-DF2": -0.47, "r²SCAN+rVV10": -0.57, "optB88-vdW": -0.36, "RPBE": 0.15}, {"member": "C54-TiSi₂(111)", "rev-vdW-DF2": -0.19, "r²SCAN+rVV10": -0.18, "optB88-vdW": -0.11, "RPBE": 0.35}, {"member": "C54-TiSi₂(131)", "rev-vdW-DF2": -1.11, "r²SCAN+rVV10": -1.21, "optB88-vdW": -1.0, "RPBE": -0.48}, {"member": "Co(0001)", "note": "In DFT 1 of its 5 starts didn't stay whole, and the lowest of those became SiCH3* + H*, so this minimum may be a high and short-lived one, whose energy is no guide to how strongly the face binds it.", "rev-vdW-DF2": -1.26, "r²SCAN+rVV10": -1.07, "optB88-vdW": -1.11, "RPBE": -0.48}, {"member": "CoSi(100)", "note": "In DFT 1 of its 4 starts didn't stay whole, and the lowest of those became SiCH3* + H*, so this minimum may be a high and short-lived one, whose energy is no guide to how strongly the face binds it.", "rev-vdW-DF2": -0.85, "r²SCAN+rVV10": -1.08, "optB88-vdW": -0.66, "RPBE": -0.18}, {"member": "CoSi₂(110)", "rev-vdW-DF2": -0.63, "r²SCAN+rVV10": -0.83, "optB88-vdW": -0.48, "RPBE": -0.09}, {"member": "CoSi₂(111)", "rev-vdW-DF2": -0.66, "r²SCAN+rVV10": -0.84, "optB88-vdW": -0.57, "RPBE": -0.11}, {"member": "CsCl-type RuSi(110)", "rev-vdW-DF2": -0.71, "r²SCAN+rVV10": -0.81, "optB88-vdW": -0.53, "RPBE": -0.04}, {"member": "Cu(111)", "rev-vdW-DF2": -0.1, "r²SCAN+rVV10": -0.32, "optB88-vdW": 0.01, "RPBE": 0.54}, {"member": "HfSi(210)", "rev-vdW-DF2": -0.54, "r²SCAN+rVV10": -0.5, "optB88-vdW": -0.46, "RPBE": 0.08}, {"member": "IrSi(011)", "rev-vdW-DF2": -1.24, "r²SCAN+rVV10": -1.42, "optB88-vdW": -1.14, "RPBE": -0.55}, {"member": "MnP-type RhSi(011)", "rev-vdW-DF2": -0.84, "r²SCAN+rVV10": -0.88, "optB88-vdW": -0.76, "RPBE": -0.13}, {"member": "Mo₃Si(110)", "note": "In DFT 1 of its 3 starts didn't stay whole, and the lowest of those became SiCH3* + H*, so this minimum may be a high and short-lived one, whose energy is no guide to how strongly the face binds it.", "rev-vdW-DF2": -0.87, "r²SCAN+rVV10": -0.9, "optB88-vdW": -0.74, "RPBE": -0.32}, {"member": "Mo₅Si₃(110)", "note": "In DFT 1 of its 5 starts didn't stay whole, and the lowest of those became SiCH3* + H*, so this minimum may be a high and short-lived one, whose energy is no guide to how strongly the face binds it.", "rev-vdW-DF2": -0.69, "r²SCAN+rVV10": -0.74, "optB88-vdW": -0.58, "RPBE": -0.04}, {"member": "NbSi₂(10-12)", "rev-vdW-DF2": -0.75, "r²SCAN+rVV10": -0.74, "optB88-vdW": -0.56, "RPBE": -0.09}, {"member": "Ni(111)", "rev-vdW-DF2": -1.37, "r²SCAN+rVV10": -1.39, "optB88-vdW": -1.24, "RPBE": -0.63}, {"member": "NiSi(010)", "note": "In DFT 1 of its 5 starts didn't stay whole, and the lowest of those became SiCH3* + H*, so this minimum may be a high and short-lived one, whose energy is no guide to how strongly the face binds it.", "rev-vdW-DF2": -1.02, "r²SCAN+rVV10": -1.24, "optB88-vdW": -0.92, "RPBE": -0.45}, {"member": "NiSi(111)", "rev-vdW-DF2": -0.58, "r²SCAN+rVV10": -0.65, "optB88-vdW": -0.55, "RPBE": -0.05}, {"member": "NiSi₂(111)", "rev-vdW-DF2": -0.14, "r²SCAN+rVV10": -0.19, "optB88-vdW": -0.08, "RPBE": 0.41}, {"member": "PtSi(011)", "rev-vdW-DF2": -0.38, "r²SCAN+rVV10": -0.47, "optB88-vdW": -0.32, "RPBE": 0.23}, {"member": "Ru(0001)", "note": "It is 0.11 eV higher in rev-vdW-DF2 in the lowest pose found with no bond past the usual limit.", "rev-vdW-DF2": -2.06, "r²SCAN+rVV10": -2.3, "optB88-vdW": -1.89, "RPBE": -1.36}, {"member": "ScSi(010)", "rev-vdW-DF2": -0.38, "r²SCAN+rVV10": -0.34, "optB88-vdW": -0.36, "RPBE": 0.26}, {"member": "TaSi₂(10-12)", "note": "It moves an atom of the slab by 1.1 Å, so it doesn't simply lie on the face as that was cut.", "rev-vdW-DF2": -0.8, "r²SCAN+rVV10": -0.8, "optB88-vdW": -0.71, "RPBE": -0.09}, {"member": "TiSi(210)", "rev-vdW-DF2": -0.47, "r²SCAN+rVV10": -0.43, "optB88-vdW": -0.37, "RPBE": 0.16}, {"member": "Ti₅Si₃(0001)", "note": "It has no spin in r²SCAN+rVV10, which would make the slab a stronger magnet. Its energy includes rev-vdW-DF2's change with spin less the clean slab's, of -0.01 eV. It had the program's warning on its electronic state: unconfirmed state.", "rev-vdW-DF2": -1.16, "r²SCAN+rVV10": -1.16, "optB88-vdW": -1.05, "RPBE": -0.31}, {"member": "W(110)", "note": "In DFT 1 of its 3 starts didn't stay whole, and the lowest of those became SiCH3* + H*, so this minimum may be a high and short-lived one, whose energy is no guide to how strongly the face binds it.", "rev-vdW-DF2": -1.85, "r²SCAN+rVV10": -2.14, "optB88-vdW": -1.68, "RPBE": -1.31}, {"member": "hexagonal MoSi₂(10-11)", "rev-vdW-DF2": -0.69, "r²SCAN+rVV10": -0.73, "optB88-vdW": -0.51, "RPBE": -0.03}, {"member": "tetragonal MoSi₂(110)", "rev-vdW-DF2": -0.93, "r²SCAN+rVV10": -0.98, "optB88-vdW": -0.8, "RPBE": -0.31}, {"member": "tetragonal MoSi₂(112)", "rev-vdW-DF2": -0.43, "r²SCAN+rVV10": -0.47, "optB88-vdW": -0.38, "RPBE": 0.17}, {"member": "tetragonal WSi₂(112)", "rev-vdW-DF2": -0.51, "r²SCAN+rVV10": -0.58, "optB88-vdW": -0.45, "RPBE": 0.1}, {"member": "δ-Ni₂Si(100)", "rev-vdW-DF2": -1.1, "r²SCAN+rVV10": -1.29, "optB88-vdW": -0.92, "RPBE": -0.42}], "agreement": {"margin": 0.05, "all methods but RPBE": {"on_each_member's_sign": {"agree": 30, "disagree": 0, "too_close_to_tell": 1}, "on_each_pair's_order": {"agree": 393, "disagree": 18, "too_close_to_tell": 54}}, "all methods": {"on_each_member's_sign": {"agree": 17, "disagree": 10, "too_close_to_tell": 4}, "on_each_pair's_order": {"agree": 386, "disagree": 18, "too_close_to_tell": 61}}, "r²SCAN+rVV10 against rev-vdW-DF2": {"on_each_member's_sign": {"agree": 31, "disagree": 0}, "on_each_pair's_order": {"agree": 406, "disagree": 13, "too_close_to_tell": 46}, "mean_difference": -0.0797, "mean_absolute_difference_as_percent_of_the_mean_size": 12.6, "mean_absolute_difference_in_changes_between_members_as_percent_of_their_mean_size": 24.0}, "optB88-vdW against rev-vdW-DF2": {"on_each_member's_sign": {"agree": 30, "disagree": 0, "too_close_to_tell": 1}, "on_each_pair's_order": {"agree": 415, "disagree": 0, "too_close_to_tell": 50}, "mean_difference": 0.113, "mean_absolute_difference_as_percent_of_the_mean_size": 14.1, "mean_absolute_difference_in_changes_between_members_as_percent_of_their_mean_size": 11.1}, "RPBE against rev-vdW-DF2": {"on_each_member's_sign": {"agree": 17, "disagree": 10, "too_close_to_tell": 4}, "on_each_pair's_order": {"agree": 407, "disagree": 3, "too_close_to_tell": 55}, "mean_difference": 0.637, "mean_absolute_difference_as_percent_of_the_mean_size": 79.7, "mean_absolute_difference_in_changes_between_members_as_percent_of_their_mean_size": 16.9}}}]}